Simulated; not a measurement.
{"formula": "Ag2CdSiO4", "space_group": "I-4", "property": "second-order optical susceptibility", "method": {"name": "r²SCAN perturbation theory to third order, for the electrons at low frequency with the ions held", "program": "The DFT code, with our own scripts for the figures over directions", "known_error": "The error of these figures isn't known, since our tests against measurement counted no such run."}, "notes": ["The response has local fields but no excitons, and keeps r²SCAN's own gap, which is about 0.3 eV on its k-mesh, though a mesh can miss the band edges.", "The remaining notes are on the crystal's structure and ground state.", "r²SCAN puts Cu's and Ag's filled d levels too high, so such a compound's gap is typically 0.8 to 1.5 eV too narrow, and can close."], "caution": "Some of these results are doubtful; see the notes after them.", "structure": {"cell": {"a": 5.837, "c": 6.243}, "sites": [["Ag", "2a", 0, 0, 0], ["Ag", "2c", 0, 0.5, 0.25], ["Cd", "2b", 0, 0, 0.5], ["Si", "2d", 0, 0.5, 0.75], ["O", "8g", 0.1512, 0.3277, 0.5978]], "relaxed_in": "r²SCAN", "starting_structure": "a calculated one from the Alexandria database"}, "values": {"powder_d_pm_per_V": null, "largest_d_with_pump_and_harmonic_polarised_alike_pm_per_V": null}, "ground_state": {"method": "r²SCAN", "program": "dft", "energy_above_hull_meV_per_atom": 73, "magnetic_order": "none"}, "notes_on_the_results": {"notes": ["This run failed a check, so its figures are only in these notes, as calculated, and aren't given as values. In r²SCAN the gap is only 0.25 eV, under our limit of 0.3 eV, below which a response of third order may be far off.", "d = χ⁽²⁾/2 in pm/V, with x, y and z along a, b and c: d₃₁ = −7.66, d₁₄ = −6.61, and symmetry gives the rest.", "Kurtz and Perry's root mean square over orientations, as for a powder, is 8.55 pm/V. With the pump and its harmonic polarised alike, d reaches 11.7 pm/V, at θ = 55° from z and φ = 20° from x.", "The electrons' refractive index at low frequency is 2.131 for light polarised across c and 2.092 along it. Miller's ratio, the powder's d over the cube of the mean susceptibility of 3.49, is 0.202 pm/V."]}, "run_times": {"this_property": ["r²SCAN DFPT Raman tensors and χ⁽²⁾ with their ground state (8 atoms, 5×5×5 k-mesh, 7×7×7 k-mesh for the density and further k-points of its own for the field's response): 2.6 min on 16 vCPUs (AMD EPYC)."]}}